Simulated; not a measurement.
{"reaction": "[InMe2(SH)]2 → 2 InMe2(SH)", "what": "Splitting the dimer of dimethyl(sulfanyl)indium, in the gas", "ligands": {"Me": "methyl", "SH": "sulfanyl"}, "about": "Each species is calculated as one uncharged molecule in vacuum, in its lowest form found, whatever its form in a real solid, liquid or vapour. Molecules are chosen to fill series, and some have never been made.", "series": ["Splitting the dimer of MMe2(SH), in the gas", "Splitting the dimer of In(SH)Z2, in the gas", "Splitting the dimer of InMe2Z, in the gas"], "method": {"program": "The DFT code, in Gaussian basis sets, with all electrons and scalar relativity (X2C).", "structures": "Shapes, conformers and spins were searched with the learned potential OrbMol-v2. The lowest few of each spin were then relaxed in PBE0-D3(BJ), which also gave the harmonic vibrations. That used x2c-TZVPPall on C and H, and the energies' basis on other atoms.", "energies": "Single points on those structures, each with a search for lower electronic states, in x2c-TZVPPall (quadruple zeta from K on) with added diffuse functions, and with no counterpoise correction. Open shells are unrestricted, and so is a singlet where that lowers it. Each species has the spin that is lowest in ωB97M-V, which is the main method. ωB97M(2) is a double hybrid.", "CCSD(T)": "On restricted Hartree–Fock orbitals, in x2c-TZVPPall, plus MP2's change on going to x2c-QZVPPall with added diffuse functions. Hf to Hg instead have cc-pwCVTZ-PP and cc-pwCVQZ-PP, with core potentials. The valence is correlated, with any shells just under it, and the rest is frozen. It isn't extrapolated to a complete basis.", "thermal_terms": "An ideal gas at 1 bar, of rigid rotors with PBE0-D3(BJ)'s unscaled harmonic vibrations. The entropy of modes under about 100 cm⁻¹ is damped by Grimme's formula. Only one conformer counts, so entropies and free energies of floppy molecules are rough. All the methods share these terms, and the spin–orbit shift.", "charges_and_bond_orders": "Intrinsic charges and spin populations come from the DFT code's own form of intrinsic atomic orbitals, and bond orders are Wiberg–Mayer indices in similar orbitals.", "spin_orbit_coupling": "Its shift is that of self-consistent two-component PBE0, in a triple-zeta basis with spin–orbit core potentials on heavy atoms. A light degenerate radical has its first-order lowering instead, and a free F, Cl or Br atom has its hydride's shift plus that lowering (an atom's from the DFT code's built-in PBE atom)."}, "check_against_measurements": "This reaction counts as unchecked, as the check had too few cases like it. On 20 measured enthalpies of splitting dimers (halides of Li, Na, K, Al, Ga, In, Sn and Fe, and Al2Me6), ωB97M-V is off by a mean of 5 kJ/mol (3.1%), and passes the marks that were set beforehand.", "check_of_the_search": "Of 139 random reactions that were searched again, with 2.5 times the effort and other random starts, 0 of 263 species and 2 of 32 saddles came out over 4 kJ/mol lower. The largest fall in a barrier was 41 kJ/mol (13%). The reaction enthalpies moved by a mean of 0.1 kJ/mol (0.04%). That leaves out 1 whose repeat hadn't ended.", "products_less_reactants": {"enthalpy_at_298_K_kJ_per_mol": {"ωB97M-V": 138.7, "PBE0-D3(BJ)": 141.2, "r²SCAN-D4": 141.5, "ωB97M(2)": 141.6, "CCSD(T)": 140.3}, "agreement": "The 5 values agree on its sign. They span 3 kJ/mol, or 2% of ωB97M-V's.", "its_parts_kJ_per_mol": {"ωB97M-V electronic energy": 145.1, "spin–orbit shift": -0.3, "PBE0-D3(BJ) zero-point energy": -6.0, "heating to 298 K": 0.0}, "PBE0-D3(BJ)_entropy_at_298_K_J_per_mol_K": 208, "ωB97M-V_Gibbs_energy_at_1_bar_kJ_per_mol": {"298 K": 77, "500 K": 33, "700 K": -10}, "D3(BJ)_dispersion's_part_of_PBE0's_value_kJ_per_mol": 23.0}, "ceilings_on_the_rate": {"method": "A rough ceiling, as no path was searched: the equilibrium constant, times the rate at which the two products would rejoin if every collision of hard spheres 5 Å across did so, and at most kT/h. A barrier to rejoining, a change of spin or the need to line up makes the real rate lower, perhaps by powers of ten. It's the forward rate alone, in the high-pressure limit, so a small molecule at a reactor's pressure can be far slower, and a surface far faster. The rates aren't checked against measurements, and an error of 10 kJ/mol changes one 8-fold at 300 °C. The methods share their entropies, whose error can be tenfold too, and isn't in the spread.", "200 °C": {"log10_of_the_rate_per_s": {"ωB97M-V": 5.0, "PBE0-D3(BJ)": 4.8, "r²SCAN-D4": 4.7, "ωB97M(2)": 4.7, "CCSD(T)": 4.9}, "spread_across_methods_in_powers_of_ten": 0.3, "in_ωB97M-V": {"set_by": "the products' parting", "ΔH_kJ_per_mol": 136, "log10_of_the_prefactor_of_exp(−ΔH/RT)_per_s": 20.1}}, "300 °C": {"log10_of_the_rate_per_s": {"ωB97M-V": 7.7, "PBE0-D3(BJ)": 7.5, "r²SCAN-D4": 7.5, "ωB97M(2)": 7.5, "CCSD(T)": 7.6}, "spread_across_methods_in_powers_of_ten": 0.3, "in_ωB97M-V": {"set_by": "the products' parting", "ΔH_kJ_per_mol": 135, "log10_of_the_prefactor_of_exp(−ΔH/RT)_per_s": 20.0}}, "400 °C": {"log10_of_the_rate_per_s": {"ωB97M-V": 9.6, "PBE0-D3(BJ)": 9.4, "r²SCAN-D4": 9.4, "ωB97M(2)": 9.4, "CCSD(T)": 9.5}, "spread_across_methods_in_powers_of_ten": 0.2, "in_ωB97M-V": {"set_by": "the products' parting", "ΔH_kJ_per_mol": 133, "log10_of_the_prefactor_of_exp(−ΔH/RT)_per_s": 19.9}}}, "species": [{"species": "[InMe2(SH)]2", "name": "dimethyl(sulfanyl)indium dimer", "formula": "C4H14In2S2", "spin": "singlet", "starts_relaxed": {"by the learned potential": 64, "by DFT, until clearly higher": 4}, "in_PBE0-D3(BJ)": {"bonds_to_the_centre": [{"ligand": "Me", "count": 4, "distances_Å": {"In–C": 2.147}, "bond_order": 0.86, "relaxed_force_constant_N_per_m": 196, "ligand's_intrinsic_charge_e": -0.3}, {"ligand": "SH", "count": 2, "binds": "bridging", "distances_Å": {"In–S": [2.623, 2.623]}, "sum_of_those_bonds'_orders": 1.12, "ligand's_intrinsic_charge_e": -0.22}], "angles_degrees": {"C–In–C": [137], "C–In–S": [104, 105], "S–In–S": [93]}, "distance_between_the_centres_Å": 3.627, "bond_order_between_the_centres": 0.05, "centre's_charge_e": {"intrinsic": 0.83, "Bader": 1.27}, "dipole_moment_D": 0.02, "highest_filled_level_eV": -7.22, "orbital_gap_eV": 6.53, "zero_point_energy_kJ_per_mol": 425.7, "entropy_at_298_K_J_per_mol_K": 572, "strongest_harmonic_infrared_bands_[cm⁻¹,km/mol]": [[228, 72], [535, 50], [735, 259], [3058, 56], [3154, 56]], "atoms_Å": "In 0.000 0.000 0.000; C 1.933 -0.100 0.930; H 2.261 -1.137 1.008; H 2.656 0.455 0.332; H 1.900 0.334 1.929; C -2.006 -0.593 0.485; H -2.040 -1.648 0.754; H -2.655 -0.430 -0.375; H -2.380 -0.005 1.325; S -0.236 2.480 -0.823; H -1.576 2.438 -0.883; In 0.101 1.579 -3.263; C -1.860 1.629 -4.134; H -2.228 2.655 -4.179; H -2.545 1.036 -3.527; H -1.843 1.218 -5.143; C 2.078 2.209 -3.815; H 2.077 3.262 -4.100; H 2.755 2.077 -2.971; H 2.443 1.619 -4.656; S 0.395 -0.892 -2.434; H 1.733 -0.820 -2.355"}}, {"species": "InMe2(SH)", "name": "dimethyl(sulfanyl)indium", "formula": "C2H7InS", "spin": "singlet", "starts_relaxed": {"by the learned potential": 24, "by DFT, until clearly higher": 1}, "in_PBE0-D3(BJ)": {"bonds_to_the_centre": [{"ligand": "Me", "count": 2, "distances_Å": {"In–C": 2.147}, "bond_order": 0.86, "relaxed_force_constant_N_per_m": 194, "ligand's_intrinsic_charge_e": -0.3}, {"ligand": "SH", "count": 1, "distances_Å": {"In–S": 2.414}, "bond_order": 1.0, "relaxed_force_constant_N_per_m": 163, "ligand's_intrinsic_charge_e": -0.31}], "angles_degrees": {"C–In–C": [133], "C–In–S": [113, 115]}, "centre's_charge_e": {"intrinsic": 0.91, "Bader": 1.24}, "dipole_moment_D": 2.54, "highest_filled_level_eV": -7.05, "orbital_gap_eV": 6.05, "zero_point_energy_kJ_per_mol": 209.8, "entropy_at_298_K_J_per_mol_K": 390, "strongest_harmonic_infrared_bands_[cm⁻¹,km/mol]": [[332, 38], [529, 37], [718, 43], [745, 79], [3060, 20]], "atoms_Å": "In 0.000 0.000 0.000; C 0.378 -0.657 -2.009; H -0.342 -1.409 -2.326; H 1.382 -1.080 -2.065; H 0.330 0.197 -2.685; C -1.335 -0.700 1.527; H -1.970 0.122 1.859; H -1.961 -1.516 1.168; H -0.752 -1.046 2.381; S 1.325 1.886 0.716; H 1.977 2.001 -0.452"}}], "notes_on_the_results": {"remarks": ["The dimer is bridged by 2 SH."]}, "run_times": ["search over shapes, conformers and spins, with the learned potential OrbMol-v2, 2 runs (11 to 22 atoms): 48 to 238 s each on 4 vCPUs (AMD EPYC).", "PBE0-D3(BJ) relaxations and vibrations, in the DFT code (22 atoms): 811 s on 16 vCPUs (Intel Xeon).", "single points in four functionals, with PBE0's charges and bond orders, in the DFT code (22 atoms): 138 s on 16 vCPUs (Intel Xeon).", "PBE0-D3(BJ) relaxations and vibrations, in the DFT code (11 atoms): 169 s on 4 vCPUs (AMD EPYC).", "single points in four functionals, with PBE0's charges and bond orders, in the DFT code (11 atoms): 99 s on 4 vCPUs (AMD EPYC).", "PBE0 single points without and with spin–orbit coupling, in the DFT code (22 atoms): 35 s on 8 vCPUs (AMD EPYC).", "CCSD(T) in a triple-zeta basis, and MP2 in a quadruple-zeta one, in the DFT code (22 atoms): 29 s on one H200.", "PBE0 single points without and with spin–orbit coupling, in the DFT code (11 atoms): 8 s on 4 vCPUs (AMD EPYC).", "CCSD(T) in a triple-zeta basis, and MP2 in a quadruple-zeta one, in the DFT code (11 atoms): 37 s on 16 vCPUs (AMD EPYC)."]}